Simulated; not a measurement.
{"material": "amorphous SiO₂/largely crystalline HfO₂ with an oxide layer of 50% Mg and 50% W", "family": "dipole layers between amorphous silica and largely crystalline hafnia", "design": {"dopant": "Mg", "codopant": "W", "share": 50}, "added_cations_1e14_per_cm2": {"Mg": 3.63, "W": 3.63}, "method": "Learned potentials made this structure. NEP89 quenched the two films, and PET-MAD relaxed them, and then, with every mass set to 25 u, melted the middle of the stack at 5000 K, held it at 3200 K for 4.5 ps, cooled it to 1400 K in 9 ps and then to 100 K, and relaxed it. r²SCAN at 500 eV (PAW, Γ point, dipole correction) then relaxed it for up to 12 steps, towards 0.12 eV/Å. Atoms tagged 0 stayed where the potentials put them, and those tagged 2 moved as one body. The undoped stacks' and crystalline oxides' values were calculated beforehand in the DFT code, with the same PAW files. A threshold shift is the vacuum step of a blank, which is the same stack with a layer of HfO₂, less this stack's.", "check_against_measurements": "This method missed its check: for six elements, differences between mean shifts were 0.32 V off, where 0.25 was allowed and predicting no change gives 0.44. That supports a large change's direction, and not its size. The other quantities are unchecked. No measured shift was compared for W.", "limits": "There is no silicon channel, gate metal or fixed charge, and the layer was put at the interface by hand. The potentials have no explicit long-range electrostatics. PET-MAD's energies favour large dipoles more than r²SCAN's do, so it probably exaggerates differences between layers. The slab's free faces can set its gap. The melt's height is fixed by an assumed volume for each oxide, which the added thickness mostly repeats.", "note": "This is one small glass. Its step scatters from glass to glass by 0.6 to 1.2 V, depending on the layer, so only the mean of many is a prediction. A state's shares are as the DFT code divides it among the atoms, and another division would give other shares.", "zero_of_the_shifts": "The blank only adds HfO₂ to HfO₂, which should shift nothing, yet its vacuum step lies 0.26 ± 0.05 V from that of the stack with no layer, for an unknown cause. So the zero of these shifts is unsure by about that much, and those from the blank were mostly more negative than the measured ones. This layer's mean shift is negative from the blank and positive from the stack with no layer, so the calculation doesn't show which way it moves a threshold.", "threshold_shift_of_all_cells_V": {"mean": -0.218, "standard_error": 0.084, "cells": 128, "mean_from_the_stack_with_no_layer": 0.047}, "r2SCAN": {"vacuum_step_hafnia_less_silica_eV": -1.18, "slab_gap_eV": 2.588, "highest_filled_state_shares": {"Si": 0.04, "O": 0.94, "Hf": 0.01, "W": 0.0, "Mg": 0.01}, "lowest_empty_state_shares": {"Si": 0.02, "O": 0.39, "Hf": 0.01, "W": 0.58, "Mg": 0.0}, "threshold_shift_V": -0.068, "largest_force_left_eV_per_angstrom": 0.073, "dopants": {"Mg": {"effective_coordination_number": 4.72, "oxygen_bond_angstrom": 2.029, "share_of_its_oxygens_on_Si": 0.29, "share_of_its_oxygens_on_Hf": 0.67}, "W": {"effective_coordination_number": 4.89, "oxygen_bond_angstrom": 1.859, "share_of_its_oxygens_on_Si": 0.21, "share_of_its_oxygens_on_Hf": 0.53}}, "Si_O_Si_bridges": 44, "oxygens_on_one_Si": 8, "O_O_bonds": 0}, "structure_from_the_learned_potentials": {"cell_angstrom": [10.5, 10.5, 29.0], "elements": "Si O O O O O O Si O Si O O Si O Si Si O O O O O O O Si O Si Si Si O Si O O Si O Si O O O Si Si O O O O O O Si Si O O O O O O Si Si O O O O O Si Si O O O O Si O Si O Si Hf O O Hf O O Hf Hf Hf O O Hf O O Hf O O O O O O Hf Hf O O Hf O O O O O O O O Hf O O Hf O O Hf Hf O O Hf O O O O O O Hf O Hf O O O Hf O O O Hf Hf Hf Hf O O O O O Hf Hf O W Mg Mg W O Mg O O O O O O O O O Mg O O O W W O O", "tags": "111010101010111010011001010101100011111010010110000111001101001101000001211112221112221121212212111211121112221221221211222121111212212121212222111111111111111111111111", "positions_angstrom": [[7.467, 3.885, 11.739], [2.254, 10.293, 11.135], [3.565, 10.407, 16.5], [4.388, 4.452, 5.992], [2.628, 7.625, 11.514], [7.135, 4.186, 5.925], [2.217, 2.424, 11.722], [8.097, 5.47, 6.301], [6.206, 2.847, 11.898], [2.338, 1.19, 5.737], [6.345, 1.329, 9.751], [5.652, 2.505, 7.37], [5.648, 7.403, 9.576], [7.084, 6.65, 9.694], [9.998, 3.874, 13.206], [0.326, 8.301, 8.362], [8.314, 9.263, 11.103], [5.387, 7.601, 7.97], [7.51, 8.94, 6.903], [6.617, 0.155, 12.189], [3.764, 5.788, 12.905], [2.685, 3.723, 7.705], [7.8, 0.941, 7.494], [1.521, 3.669, 10.936], [9.202, 10.196, 5.348], [5.93, 1.337, 11.326], [0.176, 9.542, 5.679], [3.347, 6.191, 11.351], [9.549, 5.746, 5.6], [2.986, 1.204, 11.002], [8.962, 6.807, 11.762], [5.148, 8.707, 5.708], [6.307, 1.23, 8.142], [0.181, 9.492, 7.294], [1.735, 8.806, 10.879], [6.916, 5.169, 12.6], [9.594, 7.995, 9.34], [4.574, 6.441, 10.324], [7.351, 5.213, 9.012], [5.132, 10.328, 5.964], [8.667, 3.185, 12.518], [1.743, 5.409, 5.765], [5.978, 4.854, 8.206], [2.528, 4.943, 10.721], [0.517, 6.892, 7.572], [3.312, 1.625, 9.455], [3.229, 5.973, 14.514], [0.481, 6.482, 5.998], [0.49, 7.967, 5.212], [2.345, 2.781, 5.279], [3.814, 0.568, 5.419], [5.78, 8.774, 10.455], [1.632, 8.598, 9.273], [0.357, 4.255, 11.864], [2.765, 4.144, 6.134], [6.256, 7.944, 6.64], [7.741, 4.163, 10.176], [6.77, 7.939, 12.794], [8.501, 5.274, 7.876], [4.412, 1.04, 11.669], [6.557, 0.323, 5.302], [7.849, 10.387, 6.233], [6.828, 9.127, 11.674], [0.293, 8.673, 11.577], [1.267, 0.123, 5.107], [1.127, 2.969, 9.492], [5.297, 0.058, 7.59], [2.272, 2.344, 8.45], [1.971, 1.234, 7.32], [5.749, 4.013, 6.816], [7.004, 6.656, 6.021], [9.414, 8.115, 10.944], [10.036, 2.191, 23.458], [1.947, 0.469, 20.215], [4.465, 9.726, 18.579], [1.126, 5.699, 19.632], [1.005, 1.997, 18.228], [3.638, 3.94, 23.884], [2.195, 7.439, 22.362], [4.786, 5.688, 23.45], [2.676, 0.82, 18.294], [1.632, 9.573, 18.011], [1.962, 7.459, 20.309], [10.034, 5.691, 23.466], [6.036, 5.689, 21.865], [6.078, 0.438, 23.832], [0.028, 1.925, 19.918], [2.66, 4.44, 20.14], [8.886, 7.442, 23.893], [4.688, 7.194, 20.078], [8.889, 0.447, 23.892], [6.344, 3.986, 20.158], [8.887, 3.939, 23.888], [4.784, 9.186, 23.456], [0.803, 9.057, 19.686], [0.785, 9.184, 21.881], [9.75, 7.375, 16.405], [8.871, 3.838, 18.009], [7.836, 5.646, 17.711], [0.829, 3.942, 23.831], [4.348, 1.883, 18.875], [1.988, 4.994, 14.858], [4.055, 2.817, 13.923], [3.313, 9.187, 22.068], [8.558, 2.195, 19.24], [10.114, 7.354, 19.293], [0.822, 6.036, 16.141], [8.565, 2.192, 22.068], [0.829, 0.441, 23.831], [7.451, 7.441, 22.359], [6.858, 0.304, 20.161], [3.637, 7.439, 23.883], [10.036, 9.19, 23.468], [4.671, 5.251, 19.988], [8.564, 9.193, 22.081], [3.31, 5.689, 22.067], [8.394, 7.493, 18.315], [0.792, 2.19, 21.875], [9.026, 9.386, 17.508], [6.813, 3.232, 17.533], [0.784, 5.694, 21.879], [3.316, 2.188, 22.074], [6.078, 3.946, 23.831], [6.196, 2.149, 19.416], [3.638, 0.437, 23.887], [5.763, 8.78, 19.866], [10.212, 4.137, 19.567], [7.195, 6.322, 15.049], [5.46, 8.688, 15.718], [7.452, 0.442, 22.364], [4.93, 5.238, 18.055], [8.563, 5.692, 22.078], [6.077, 7.435, 23.827], [6.143, 5.033, 16.535], [7.449, 3.942, 22.359], [7.332, 1.925, 15.902], [4.784, 2.189, 23.463], [9.87, 0.033, 19.886], [6.038, 2.195, 21.88], [6.586, 3.585, 15.064], [0.828, 7.441, 23.84], [6.038, 9.185, 21.874], [2.2, 3.939, 22.358], [2.201, 0.438, 22.36], [7.473, 7.636, 20.143], [8.03, 6.634, 13.497], [8.304, 0.238, 18.752], [2.388, 9.243, 15.386], [5.395, 9.897, 16.925], [1.744, 6.111, 17.809], [5.344, 4.285, 13.622], [2.518, 2.127, 16.19], [6.609, 8.631, 17.971], [10.33, 4.485, 16.768], [5.439, 0.948, 15.448], [9.012, 8.131, 14.144], [0.484, 9.82, 15.371], [4.621, 5.463, 15.193], [2.848, 0.227, 14.02], [8.242, 0.026, 15.24], [0.542, 2.69, 16.111], [6.753, 0.676, 17.5], [9.105, 2.298, 16.634], [9.407, 5.331, 13.835], [9.388, 9.188, 15.657], [3.659, 1.463, 14.96], [2.553, 7.374, 15.016], [0.126, 2.917, 14.259]]}, "structure_after_r2SCAN": {"cell_angstrom": [10.5, 10.5, 29.0], "elements": "Si O O O O O O Si O Si O O Si O Si Si O O O O O O O Si O Si Si Si O Si O O Si O Si O O O Si Si O O O O O O Si Si O O O O O O Si Si O O O O O Si Si O O O O Si O Si O Si Hf O O Hf O O Hf Hf Hf O O Hf O O Hf O O O O O O Hf Hf O O Hf O O O O O O O O Hf O O Hf O O Hf Hf O O Hf O O O O O O Hf O Hf O O O Hf O O O Hf Hf Hf Hf O O O O O Hf Hf O W Mg Mg W O Mg O O O O O O O O O Mg O O O W W O O", "tags": "111010101010111010011001010101100011111010010110000111001101001101000001211112221112221121212212111211121112221221221211222121111212212121212222111111111111111111111111", "positions_angstrom": [[7.48, 3.858, 11.699], [2.232, 10.314, 11.101], [3.825, 10.409, 16.424], [4.388, 4.452, 5.992], [2.622, 7.633, 11.509], [7.135, 4.186, 5.925], [2.24, 2.444, 11.696], [8.097, 5.47, 6.301], [6.206, 2.838, 11.861], [2.338, 1.19, 5.737], [6.369, 1.31, 9.746], [5.652, 2.505, 7.37], [5.647, 7.408, 9.569], [7.077, 6.645, 9.697], [10.008, 3.841, 13.126], [0.326, 8.301, 8.362], [8.304, 9.268, 11.082], [5.387, 7.601, 7.97], [7.51, 8.94, 6.903], [6.616, 0.148, 12.194], [3.836, 5.804, 12.843], [2.685, 3.723, 7.705], [7.8, 0.941, 7.494], [1.528, 3.676, 10.902], [9.202, 10.196, 5.348], [5.935, 1.319, 11.312], [0.176, 9.542, 5.679], [3.35, 6.205, 11.318], [9.549, 5.746, 5.6], [2.991, 1.21, 10.981], [8.982, 6.791, 11.687], [5.148, 8.707, 5.708], [6.307, 1.23, 8.142], [0.181, 9.492, 7.294], [1.733, 8.816, 10.871], [6.949, 5.159, 12.537], [9.575, 8.021, 9.312], [4.556, 6.452, 10.277], [7.351, 5.214, 9.007], [5.132, 10.328, 5.964], [8.672, 3.133, 12.468], [1.743, 5.409, 5.765], [5.978, 4.854, 8.206], [2.526, 4.955, 10.7], [0.517, 6.892, 7.572], [3.331, 1.643, 9.44], [3.346, 5.953, 14.457], [0.481, 6.482, 5.998], [0.49, 7.967, 5.212], [2.345, 2.781, 5.279], [3.814, 0.568, 5.419], [5.774, 8.782, 10.442], [1.634, 8.585, 9.268], [0.328, 4.254, 11.776], [2.765, 4.144, 6.134], [6.256, 7.944, 6.64], [7.752, 4.141, 10.141], [6.788, 7.919, 12.758], [8.501, 5.274, 7.876], [4.418, 1.008, 11.629], [6.557, 0.323, 5.302], [7.849, 10.387, 6.233], [6.822, 9.125, 11.66], [0.285, 8.689, 11.55], [1.267, 0.123, 5.107], [1.121, 2.954, 9.473], [5.297, 0.058, 7.59], [2.272, 2.344, 8.45], [1.971, 1.234, 7.32], [5.749, 4.013, 6.816], [7.004, 6.656, 6.021], [9.411, 8.132, 10.914], [10.302, 2.16, 23.289], [2.243, 0.388, 20.04], [4.724, 9.698, 18.446], [1.336, 5.672, 19.478], [1.223, 1.997, 18.131], [3.904, 3.909, 23.716], [2.462, 7.408, 22.194], [5.053, 5.657, 23.282], [2.919, 0.854, 18.155], [1.864, 9.547, 17.761], [2.204, 7.432, 20.137], [10.3, 5.659, 23.298], [6.302, 5.658, 21.697], [6.344, 0.407, 23.664], [0.217, 1.933, 19.787], [2.876, 4.418, 19.987], [9.153, 7.411, 23.725], [4.934, 7.171, 19.955], [9.156, 0.416, 23.724], [6.573, 3.958, 19.985], [9.154, 3.908, 23.72], [5.051, 9.155, 23.288], [1.078, 9.039, 19.503], [1.052, 9.153, 21.713], [9.922, 7.353, 16.246], [9.058, 3.829, 17.876], [8.036, 5.627, 17.574], [1.095, 3.911, 23.662], [4.586, 1.886, 18.693], [2.099, 4.955, 14.729], [4.159, 2.716, 13.818], [3.58, 9.156, 21.9], [8.761, 2.171, 19.1], [10.354, 7.354, 19.124], [0.991, 6.035, 16.029], [8.831, 2.161, 21.9], [1.096, 0.41, 23.662], [7.717, 7.41, 22.191], [7.116, 0.268, 20.004], [3.904, 7.408, 23.715], [10.303, 9.159, 23.3], [4.903, 5.23, 19.857], [8.83, 9.162, 21.913], [3.576, 5.658, 21.899], [8.622, 7.466, 18.159], [1.059, 2.158, 21.707], [9.249, 9.369, 17.341], [7.006, 3.213, 17.391], [1.05, 5.662, 21.711], [3.583, 2.157, 21.906], [6.345, 3.914, 23.663], [6.442, 2.113, 19.259], [3.905, 0.406, 23.719], [6.013, 8.744, 19.718], [10.401, 4.118, 19.45], [7.267, 6.345, 14.996], [5.663, 8.689, 15.562], [7.718, 0.411, 22.196], [5.117, 5.24, 17.932], [8.829, 5.661, 21.91], [6.344, 7.404, 23.658], [6.312, 5.001, 16.413], [7.715, 3.911, 22.191], [7.523, 1.923, 15.747], [5.051, 2.158, 23.295], [10.134, 0.013, 19.714], [6.305, 2.164, 21.712], [6.713, 3.561, 14.933], [1.094, 7.41, 23.672], [6.305, 9.154, 21.706], [2.466, 3.907, 22.19], [2.468, 0.407, 22.192], [7.723, 7.606, 19.985], [8.071, 6.619, 13.418], [8.56, 0.222, 18.591], [2.457, 9.167, 15.692], [5.66, 9.876, 16.792], [1.952, 6.111, 17.67], [5.392, 4.22, 13.552], [2.657, 2.023, 16.071], [6.849, 8.601, 17.805], [10.533, 4.468, 16.677], [5.65, 0.91, 15.326], [9.103, 8.093, 14.01], [0.628, 9.8, 15.183], [4.731, 5.402, 15.107], [3.022, 0.07, 13.981], [8.395, 0.016, 15.085], [0.722, 2.692, 15.968], [7.003, 0.666, 17.365], [9.287, 2.289, 16.507], [9.407, 5.283, 13.75], [9.537, 9.18, 15.49], [3.825, 1.341, 14.855], [2.675, 7.333, 15.038], [0.19, 2.885, 14.142]]}, "run_times": ["melt and quench of 2 cells with the learned potential PET-MAD, 64 runs (168 atoms): 2,163 to 6,279 s each on 4 vCPUs (AMD EPYC, Intel Xeon).", "r²SCAN relaxation, 128 runs (168 atoms): 108 to 1,215 s each on 16 vCPUs (AMD EPYC, Intel Xeon).", "HSE06 single point, 4 runs (168 atoms): 489 to 774 s each on 16 vCPUs (AMD EPYC)."]}